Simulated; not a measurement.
{"formula": "ZrTi5Pd6", "space_group": "Cmmm", "property": "electric field gradients and quadrupole couplings", "method": {"name": "r²SCAN", "program": "our DFT code", "known_error": "In our tests on 74 crystals, none a known magnet or with a U, 83 quadrupole couplings lay typically 10% from the measured ones, but small ones can be far off, and in four salts with nearly degenerate d orbitals Fe's Mössbauer splittings were mostly 1.6 to 3 times too large."}, "notes": ["The gradients are for atoms at rest. Vzz is the tensor's principal value of largest size. A coupling is the size of eQVzz/h, for the isotope's tabulated quadrupole moment Q (Stone, IAEA, INDC(NDS)-0833, 2021). A site's number counts its element's sites in the structure's order.", "The gradients are those of the magnetic state, whose order, uneven filling of the orbitals or slight distortion can give a site a gradient or an asymmetry that the structure's symmetry forbids. Where it makes a site's atoms differ, the largest is given. An NQR line leaves out the hyperfine field of that order, which would split it.", "The remaining notes are on the crystal's structure and ground state.", "r²SCAN can give a metal moments that are too large, or that the real one lacks, and can choose the wrong order."], "caution": "Some of these results are doubtful; see the notes after them.", "values": {"sites": {"Zr": {"Vzz_1e21_V_per_m2": -3.45, "asymmetry": 0.02, "isotope": "91Zr", "quadrupole_coupling_size_MHz": 14.7, "highest_NQR_line_MHz": 4.4}, "Ti1": {"Vzz_1e21_V_per_m2": 0.65, "asymmetry": 0.1, "Vzz_axis": "along c", "isotope": "49Ti", "quadrupole_coupling_size_MHz": 3.88, "highest_NQR_line_MHz": 0.83}, "Ti2": {"Vzz_1e21_V_per_m2": -0.24, "asymmetry": 0.9, "Vzz_axis": "along c", "isotope": "49Ti", "quadrupole_coupling_size_MHz": 1.41, "highest_NQR_line_MHz": 0.277}, "Ti3": {"Vzz_1e21_V_per_m2": 0.78, "asymmetry": 0.04, "Vzz_axis": "along c", "isotope": "49Ti", "quadrupole_coupling_size_MHz": 4.64, "highest_NQR_line_MHz": 0.994}, "Pd1": {"Vzz_1e21_V_per_m2": -0.99, "asymmetry": 0.87, "isotope": "105Pd", "quadrupole_coupling_size_MHz": 15.8, "highest_NQR_line_MHz": 4.26}, "Pd2": {"Vzz_1e21_V_per_m2": 1.07, "asymmetry": 0.37, "isotope": "105Pd", "quadrupole_coupling_size_MHz": 17.1, "highest_NQR_line_MHz": 5.0}}}, "structure": {"cell": {"a": 4.063, "b": 12.171, "c": 7.732}, "sites": [["Zr", "2a", 0, 0, 0], ["Ti", "2d", 0, 0, 0.5], ["Ti", "4i", 0, 0.3245, 0], ["Ti", "4j", 0, 0.3339, 0.5], ["Pd", "4l", 0, 0.5, 0.256], ["Pd", "8n", 0, 0.1678, 0.2565]], "relaxed_in": "r²SCAN", "starting_structure": "a calculated one from the Alexandria database"}, "ground_state": {"method": "r²SCAN", "program": "our DFT code", "energy_above_hull_meV_per_atom": 57, "magnetic_order": "ferrimagnetic", "kind_of_order_is_decided_in_this_method": false}, "notes_on_the_results": {"notes": ["At Ti1, a coarser mesh of k-points changes the gradient by 14%.", "At Ti2, a coarser mesh of k-points changes the gradient by 6%.", "At Ti3, a coarser mesh of k-points changes the gradient by 11%.", "The gradient at Pd1 and Pd2 is what is left of large parts that cancel. In our repeats of gradients over 0.3 × 10²¹ V/m² that passed our other checks, our DFT code's and VASP's sizes differed by over a quarter at 3 of 36 sites of Pd and 12 of 55 of Pt.", "At Zr, Pd1 and Pd2, a coarser mesh of k-points may change the gradient by up to a quarter, or by 0.04 × 10²¹ V/m² where it is small.", "Where the asymmetry is near 1, Vzz's sign and axis say little."]}, "run_times": {"this_property": ["Our DFT code, r²SCAN single point with electric field gradients, 2 runs (12 atoms, spin-polarised): 46 s (480 k-points) and 83 s (960 k-points) on 16 vCPUs (AMD EPYC)."]}}